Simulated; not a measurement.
{"formula": "FeRhPt2", "space_group": "I4/mmm", "property": "magnetic ground state among collinear orders", "method": {"name": "r²SCAN", "program": "dft", "known_error": "On metals of V to Ni other than oxides and halides in our tests, it told rightly whether a magnet has a net moment or is an antiferromagnet in 82 of 96, made strong magnets' net moments 14% too large on average, and gave moments to 13 of 22 that have no magnetic order. Its competing phases and elements may have used any of our builds. Put on one zero, their energies agreed within 0.13 meV per atom in nine of ten, but about one magnetic run in fifty ended in another state."}, "notes": ["The moments are spins alone, and a site's is that within a sphere whose radius is about 0.4 of its atom's shortest bond.", "The values with spin–orbit coupling rest on a further run, with no atom moved and the spins started along c. All the others leave it out.", "Moments that are too large can reverse the polarisation's sign, as they do in iron.", "r²SCAN puts the magnetic metals Cr, Fe and Co too low in energy beside many of their compounds, so one that has been made can seem unstable, most of all where that element is among its competing phases.", "In our tests r²SCAN made most magnetic metals' net moments too large, a few by over half. A weak moment can be several times too large, and even a large one may not be real.", "The magnetic orders were compared without spin–orbit coupling, which is strong on Rh, and can change which is lowest."], "caution": "Some of these results are doubtful; see the notes after them.", "structure": {"cell": {"a": 3.841, "c": 7.788}, "sites": [["Fe", "2a", 0, 0, 0], ["Rh", "2b", 0, 0, 0.5], ["Pt", "4d", 0, 0.5, 0.25]], "relaxed_in": "r²SCAN", "starting_structure": "a calculated one from the Alexandria database"}, "values": {"magnetic_order": "ferromagnetic", "kind_of_order_is_decided_in_this_method": true, "net_moment_μB_per_formula_unit": 5.11, "magnetisation_T": 1.04, "site_moments_μB": {"Fe": 3.44, "Rh": 0.99, "Pt": 0.44}, "spin_polarisation_at_fermi_level_percent": -7, "with_spin_orbit": {"sizes_of_spin_moments_μB": {"Fe": 3.43, "Rh": 0.92, "Pt": 0.42}, "net_spin_moment_μB_per_formula_unit": 4.98}, "without_it_on_the_same_k_points": {"sizes_of_spin_moments_μB": {"Fe": 3.44, "Rh": 0.99, "Pt": 0.44}, "net_spin_moment_μB_per_formula_unit": 5.11}, "list_of_orders": [{"order": "parallel spins", "energy_meV_per_magnetic_atom": 0}, {"order": "spins opposed in none of the Fe–Fe pairs at 3.84 Å and half at 4.75 Å", "energy_meV_per_magnetic_atom": 70}, {"order": "spins opposed in none of the Fe–Fe pairs at 3.84 Å and all at 4.75 Å", "energy_meV_per_magnetic_atom": 122}, {"order": "spins opposed in half of the Fe–Fe pairs at 3.84 Å and half at 4.75 Å", "energy_meV_per_magnetic_atom": 182}, {"order": "spins opposed in all of the Fe–Fe pairs at 3.84 Å and half at 4.75 Å", "energy_meV_per_magnetic_atom": 195}]}, "ground_state": {"method": "r²SCAN", "program": "dft", "energy_above_hull_meV_per_atom": 35}, "notes_on_the_results": {"notes": ["By their coarse meshes of k-points, the list's energies can be several meV off.", "The polarisation is averaged over about 0.1 eV, and is negative since it favours the minority spin.", "The crystal lies 35 meV per atom above another structure of this formula, one from OQMD in space group P4/mmm.", "This is the lowest state found from seven collinear starts. The list's distances and energies, per Fe, are from rougher runs with fewer k-points, on the structure relaxed from parallel spins. With the two compared states relaxed and with the full k-points, the best other state of short period (spins opposed in none of the pairs at 3.84 Å and all at 4.75 Å) lies 101 meV per Fe higher. An order that turns over less often, as with two layers up and two down, or unevenly, as with one spin in four, lies closer to parallel spins, at +56 meV per Fe with the full k-points, but isn't counted as the best other state. The list leaves out the state without moments, which lies at +1920."]}}